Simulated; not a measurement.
{"material": "amorphous Si₄O₅N₂", "defect": "Co in place of Si", "method": "These results are calculated by density functional theory, in the hybrid HSE06 unless a key names another functional. The film is modelled by 6 periodic cells, with no surface, which were chosen from 32 for a low energy, a wide gap and few dangling bonds. First learned NEP potentials quenched them from the melt at about 4 K/ps and a chosen density, with springs against gas molecules, and the learned PET-MAD-S 1.6 annealed those. r²SCAN then aged each by keeping whichever of over 100 local disturbances lowered it, and r²SCAN+rVV10 relaxed it to zero stress. Plain r²SCAN then relaxed its atoms once more. Each site is a random Si atom of a cell. The film only relaxes about the defect, and isn't melted or annealed with it, so an impurity that was there during growth may be bonded otherwise. Our plane-wave PAW DFT code relaxed each charge at fixed volume and spin, first in r²SCAN (500 eV) from distorted starts and from the neighbouring charges' structures, and then in HSE06 (450 eV) from the best of those, at the k-point (¼, ¼, ¼), with Γ too for the band edges. Spin–orbit coupling and zero-point motion are left out. Charged cells have Kumagai and Oba's correction, and vertical levels that of Gake et al., both in our own code, with the film's dielectric constants from perturbation theory in r²SCAN, at Γ in one to three of its cells.", "known_error": "In our tests, mostly on vacancies, H and main-group guests in oxides and nitrides, a site's thermodynamic level in HSE06 moved by 0.05 eV in VASP at the same structures (root mean square), by 0.2 in a cell four times as large, and by 0.2 with 60% more starts, which moved a mean of six sites by 0.1. Most hardly moved, and a few by 1 eV or more. Those starts moved HSE06's vertical levels by 0.4 eV, and formation energies in both HSE06 and r²SCAN by 0.2, apart from two sites in Si₃N₄. Where we compared them, HSE06's gaps of such cells lay from about 1.5 eV under measured ones (SiO₂ and AlN) to about 1 over (Nb₂O₅), so whether a level near an edge is in a real film's gap isn't settled.", "check_against_measurements": "We found no measured level of an identified defect in an amorphous nitride. In HSE06, eleven vertical levels in amorphous oxides were 0.9 eV from measured absorption, photoemission and detrapping energies (root mean square), which misses our bar of 0.6, though an absorption also has the attraction that these leave out. The error in a change was 1.2 eV, against 2.1 for predicting none. HSE06's thermodynamic levels in two silicate glasses failed against redox potentials in melts: under 80% of pairs were in order, and changes were worse than predicting none. A melt compensates each charge and these cells don't, and the errors follow the defect's charge, by about 1 eV for each unit.", "warnings": ["Some of these results are doubtful; see the notes after them."], "definitions": "A level is the Fermi level at which two relaxed charges are equal in energy, whatever barrier lies between them. A vertical level keeps the atoms of its first charge, and has no attraction between electron and hole. Each method's edges are its own highest filled and lowest empty levels of the same cell with nothing added. They can be tail states, and they and the film's own traps can lie on the miscoordinated atoms that a fast quench leaves. U is the level at which a charge gains an electron less that at which it loses one. It is given only at sites where every carrier is on or beside the defect, and the spin on the Co changes in both steps with no bond between anions made or broken, so its mean needn't be the difference of the mean levels. A carrier counts as spread if under about half of it lies in a sphere of 15 atoms' volume. So small a cell can't hold a shallow, hydrogen-like state. A state with no unpaired electron is spin-restricted. Each method has its own state of each charge, which is the lowest that it found, except that one with a spread carrier has to be 0.7 eV lower to count, and one with a carrier trapped elsewhere 0.5 eV. Charges that weren't tried can be lower, as the film itself can trap further carriers. A bond is any contact within 0.45 Å of the covalent radii's sum that no third atom bridges at over 80°. Formation energies have the Fermi level at the method's own valence edge, and exchange atoms with fcc Co and Si. They leave out what the glass itself gained, where undoing the defect shows a gain. If the Co held all the change, its formal valence would be the charge plus 4. An atom's spin or share is that in its Voronoi cell.", "charges_tried": ["+1", "0", "−1", "−2"], "charges_left_out_as_too_large_for_the_cell": ["−3"], "site": "1 of 6", "place_angstrom": [6.43, 7.84, 2.67], "bonds_of_the_Si_that_was_there_in_r2scan": "O at 1.62, O at 1.64, N at 1.74, N at 1.77 Å", "the_host_cells_atoms_by_number_of_bonds_in_r2scan": {"N": {"3": 20}, "O": {"2": 50}, "Si": {"4": 40}}, "structure_before_relaxing_made_from_the_r2scan_host": {"lattice_angstrom": [[11.574, -0.04, 0.203], [-0.044, 11.236, -0.075], [0.204, -0.074, 11.599]], "positions_angstrom": {"N1": [2.67, 6.9, 1.96], "N2": [1.54, 3.91, 9.04], "N3": [3.67, 4.65, 10.01], "N4": [10.98, 0.37, 2.3], "N5": [0.62, 5.3, 3.11], "N6": [0.27, 7.25, 7.81], "N7": [1.15, 5.14, 0.28], "N8": [6.5, 8.74, 4.16], "N9": [10.29, 5.96, 1.54], "N10": [2.75, 3.07, 4.61], "N11": [1.92, 1.65, 2.44], "N12": [7.87, 10.14, 11.27], "N13": [1.7, 2.28, 6.72], "N14": [1.36, 7.11, 5.52], "N15": [8.42, 1.54, 7.54], "N16": [3.26, 4.47, 2.18], "N17": [1.49, 9.8, 2.0], "N18": [11.43, 2.34, 4.51], "N19": [8.1, 7.32, 2.9], "N20": [2.43, 0.16, 0.03], "O21": [5.03, 6.6, 9.18], "O22": [5.14, 10.23, 11.0], "O23": [9.09, 9.21, 4.62], "O24": [10.49, 8.68, 2.41], "O25": [7.11, 7.86, 7.9], "O26": [2.79, 9.64, 9.6], "O27": [0.71, 4.52, 5.67], "O28": [4.56, 1.7, 6.12], "O29": [4.95, 10.43, 5.58], "O30": [8.1, 6.98, 5.73], "O31": [11.71, 1.29, 11.48], "O32": [6.52, 8.1, 10.41], "O33": [8.93, 1.25, 0.52], "O34": [4.67, 2.24, 2.72], "O35": [6.33, 2.94, 8.44], "O36": [5.36, 6.6, 2.75], "O37": [9.65, 4.29, 3.81], "O38": [0.66, 7.75, 0.39], "O39": [8.67, 1.97, 4.79], "O40": [6.57, 4.82, 10.17], "O41": [9.39, 6.57, 8.12], "O42": [7.19, 5.27, 7.56], "O43": [3.96, 11.08, 2.03], "O44": [6.07, 8.76, 1.37], "O45": [10.72, 8.95, 6.55], "O46": [6.19, 0.11, 3.42], "O47": [8.95, 7.99, 0.44], "O48": [11.11, 3.14, 2.02], "O49": [4.96, 9.07, 8.33], "O50": [9.83, 3.55, 6.44], "O51": [6.29, 0.99, 0.99], "O52": [2.81, 6.11, 7.8], "O53": [3.79, 3.86, 7.25], "O54": [8.78, 3.76, 8.95], "O55": [-0.03, 10.13, 4.14], "O56": [10.63, 6.48, 5.3], "O57": [3.46, 11.07, 7.55], "O58": [9.87, 8.58, 9.67], "O59": [10.29, 10.28, -0.01], "O60": [2.61, 8.63, 7.2], "O61": [1.62, 1.22, 9.22], "O62": [2.36, 2.65, 11.34], "O63": [7.38, 11.01, 5.55], "O64": [10.97, 2.32, 8.45], "O65": [6.02, 0.39, 7.92], "O66": [7.38, 1.24, 10.1], "O67": [10.99, 6.29, 10.4], "O68": [3.18, 8.76, 0.27], "O69": [9.99, 0.11, 6.04], "O70": [4.81, 6.0, 0.34], "Si71": [4.82, 0.29, 6.83], "Si72": [9.46, 7.47, 1.89], "Si73": [10.55, 7.19, 9.12], "Si74": [10.32, 9.93, 5.36], "Si75": [7.99, 6.66, 7.31], "Si76": [7.72, 0.6, 11.55], "Si77": [11.48, 6.28, 0.26], "Si78": [3.31, 2.71, 6.21], "Si79": [10.71, 4.64, 2.61], "Si80": [1.83, 5.39, 1.9], "Si81": [1.97, 8.3, 1.23], "Si82": [9.33, 9.21, 11.08], "Si83": [0.55, 5.83, 4.74], "Si84": [7.03, 1.47, 8.54], "Si85": [4.16, 6.0, 1.83], "Si86": [5.09, 5.49, 10.39], "Si87": [9.56, 2.81, 7.87], "Si88": [7.22, 4.23, 8.8], "Si89": [0.19, 1.89, 2.67], "Si90": [10.39, 0.54, 0.69], "Si91": [3.44, 9.58, 8.15], "Si92": [3.52, 10.02, 10.98], "Si93": [2.18, 4.1, 10.68], "Si94": [6.4, 9.29, 11.47], "Si95": [2.42, 0.09, 1.76], "Si96": [11.45, 9.98, 2.73], "Si97": [1.88, 7.21, 7.16], "Si98": [5.89, 7.92, 8.93], "Si99": [1.03, 2.44, 8.3], "Si100": [5.31, 0.81, 2.28], "Si101": [11.34, 7.48, 6.39], "Si102": [2.99, 4.64, 8.42], "Si103": [8.55, 0.85, 5.99], "Si104": [1.13, 3.0, 5.26], "Si105": [1.7, 1.26, 10.84], "Si106": [8.04, 8.01, 4.49], "Si107": [6.23, 10.35, 4.61], "Si108": [3.19, 2.88, 2.95], "Si109": [9.87, 3.07, 4.88], "Co110": [6.43, 7.84, 2.67]}}, "gap_in_hse06_ev": 5.95, "gap_in_r2scan_ev": 4.99, "levels": [{"charges": "+1/0", "above_valence_edge_in_hse06_ev": 0.0, "below_conduction_edge_in_hse06_ev": 5.95, "above_valence_edge_in_r2scan_ev": -0.28, "notes_on_hse06": ["Here a carrier lies mainly on the film's atoms beyond the defect's first neighbours at charge +1, in a trap that the film has anyway or that the defect made."]}, {"charges": "0/−1", "above_valence_edge_in_hse06_ev": 1.49, "below_conduction_edge_in_hse06_ev": 4.46, "above_valence_edge_in_r2scan_ev": 1.06, "notes_on_hse06": ["Here the spin changes on the atoms beside the Co, and hardly on the Co itself."]}, {"charges": "−1/−2", "above_valence_edge_in_hse06_ev": 3.75, "below_conduction_edge_in_hse06_ev": 2.2, "above_valence_edge_in_r2scan_ev": 3.46}], "vertical_levels": [{"from_charge": "0", "to_charge": "−1", "above_valence_edge_in_hse06_ev": 2.43, "below_conduction_edge_in_hse06_ev": 3.52}, {"from_charge": "−1", "to_charge": "0", "above_valence_edge_in_hse06_ev": 0.63, "below_conduction_edge_in_hse06_ev": 5.32}, {"from_charge": "−1", "to_charge": "−2", "above_valence_edge_in_hse06_ev": 4.68, "below_conduction_edge_in_hse06_ev": 1.27}, {"from_charge": "−2", "to_charge": "−1", "above_valence_edge_in_hse06_ev": 2.82, "below_conduction_edge_in_hse06_ev": 3.13}], "states_in_hse06": [{"charge": "+1", "unpaired_electrons": 4, "carriers": "some trapped elsewhere in the film", "lowest_of_the_charges_tried_at_fermi_levels": "below 0.00 eV", "formation_energy_in_r2scan_ev": 6.34, "correction_included_in_hse06_ev": 0.36, "bonds_of_the_added_Co": "O at 1.77, O at 1.79, N at 1.95, N at 1.96 Å", "atoms_with_most_spin": [{"atom": "Co110", "spin": 3.07}, {"atom": "N10", "spin": 0.66, "from_the_added_atom_angstrom": 6.3, "bonds": "Si at 1.79, Si at 1.81, Si at 1.82 Å"}, {"atom": "N8", "spin": -0.43, "from_the_added_atom_angstrom": 1.9, "bonds": "Si at 1.73, Si at 1.73, Co at 1.95 Å"}, {"atom": "O44", "spin": 0.25, "from_the_added_atom_angstrom": 1.8, "bonds": "Si at 1.60, Co at 1.77 Å"}], "other_minima": [{"uncorrected_energy_over_this_in_hse06_ev": 0.05, "unpaired_electrons": 2}, {"uncorrected_energy_over_this_in_hse06_ev": 1.45, "unpaired_electrons": 0, "carriers": "on or beside the defect"}], "unpaired_electrons_tried_in_either_method": [0, 2, 4], "starts": {"HSE06": 7, "r²SCAN": 18}, "largest_force_ev_per_angstrom": 0.025, "relaxed_positions_of_atoms_that_moved_over_0.15_angstrom": {"O36": [5.27, 6.29, 2.89], "O44": [5.99, 8.92, 1.34], "Co110": [6.32, 7.71, 2.59]}}, {"charge": "0", "unpaired_electrons": 3, "carriers": "on or beside the defect", "lowest_of_the_charges_tried_at_fermi_levels": "above 0.00 eV and below 1.49 eV", "formation_energy_in_r2scan_ev": 6.06, "bonds_of_the_added_Co": "O at 1.77, O at 1.78, N at 1.95, N at 1.97 Å", "atoms_with_most_spin": [{"atom": "Co110", "spin": 3.06}, {"atom": "N8", "spin": -0.4, "from_the_added_atom_angstrom": 1.9, "bonds": "Si at 1.73, Si at 1.73, Co at 1.95 Å"}, {"atom": "O36", "spin": 0.26, "from_the_added_atom_angstrom": 1.8, "bonds": "Si at 1.60, Co at 1.78 Å"}, {"atom": "O44", "spin": 0.25, "from_the_added_atom_angstrom": 1.8, "bonds": "Si at 1.60, Co at 1.77 Å"}], "other_minima": [{"uncorrected_energy_over_this_in_hse06_ev": 0.05, "unpaired_electrons": 5}, {"uncorrected_energy_over_this_in_hse06_ev": 0.74, "unpaired_electrons": 1}], "unpaired_electrons_tried_in_either_method": [1, 3, 5], "starts": {"HSE06": 3, "r²SCAN": 18}, "largest_force_ev_per_angstrom": 0.042, "relaxed_positions_of_atoms_that_moved_over_0.15_angstrom": {"O23": [9.17, 9.18, 4.76], "O36": [5.27, 6.29, 2.89], "O44": [5.98, 8.91, 1.34], "O45": [10.89, 9.03, 6.58], "Co110": [6.31, 7.71, 2.6]}}, {"charge": "−1", "unpaired_electrons": 4, "carriers": "on or beside the defect", "lowest_of_the_charges_tried_at_fermi_levels": "above 1.49 eV and below 3.75 eV", "formation_energy_in_r2scan_ev": 7.12, "correction_included_in_hse06_ev": 0.31, "bonds_of_the_added_Co": "O at 1.81, O at 1.82, N at 1.94, N at 1.98 Å", "atoms_with_most_spin": [{"atom": "Co110", "spin": 3.11}, {"atom": "N8", "spin": 0.21, "from_the_added_atom_angstrom": 1.9, "bonds": "Si at 1.66, Si at 1.69, Co at 1.94 Å"}, {"atom": "N19", "spin": 0.19, "from_the_added_atom_angstrom": 2.0, "bonds": "Si at 1.66, Si at 1.69, Co at 1.98 Å"}, {"atom": "O36", "spin": 0.19, "from_the_added_atom_angstrom": 1.8, "bonds": "Si at 1.58, Co at 1.82 Å"}], "other_minima": [{"uncorrected_energy_over_this_in_hse06_ev": 0.51, "unpaired_electrons": 2}], "unpaired_electrons_tried_in_either_method": [0, 2, 4], "starts": {"HSE06": 2, "r²SCAN": 15}, "largest_force_ev_per_angstrom": 0.007, "relaxed_positions_of_atoms_that_moved_over_0.15_angstrom": {"N19": [8.22, 7.27, 3.0], "O36": [5.26, 6.27, 2.9], "O44": [5.97, 8.93, 1.35], "Co110": [6.32, 7.72, 2.66]}}, {"charge": "−2", "unpaired_electrons": 3, "carriers": "on or beside the defect", "lowest_of_the_charges_tried_at_fermi_levels": "above 3.75 eV", "formation_energy_in_r2scan_ev": 10.58, "correction_included_in_hse06_ev": 1.33, "bonds_of_the_added_Co": "O at 1.92, O at 1.92, N at 2.03, N at 2.07 Å", "atoms_with_most_spin": [{"atom": "Co110", "spin": 2.7}], "unpaired_electrons_tried_in_either_method": [1, 3], "starts": {"HSE06": 1, "r²SCAN": 13}, "largest_force_ev_per_angstrom": 0.012, "relaxed_positions_of_atoms_that_moved_over_0.15_angstrom": {"N8": [6.53, 8.74, 4.4], "N16": [3.15, 4.35, 2.1], "N19": [8.29, 7.22, 3.05], "O22": [5.08, 10.3, 10.86], "O30": [8.23, 7.07, 5.8], "O36": [5.23, 6.11, 2.95], "O44": [5.86, 8.98, 1.35], "Si85": [4.14, 5.84, 1.88], "Co110": [6.31, 7.68, 2.68]}}], "notes_on_the_results": {"warnings": ["HSE06 often shares a hole between two O in silica, as at five of our six sites of Al there, where spin resonance finds it on one."]}}